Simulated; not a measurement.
{"formula": "Li2CrV3O8", "space_group": "C2/c", "property": "orbital make-up of the electronic states", "method": {"name": "r²SCAN+U (U = 1 eV on Cr and 1 eV on V), with Löwdin's projections of the states", "program": "our DFT code", "known_error": "In our tests on eleven compounds of Cr to Ni, VASP's U, which acts on other orbitals than our DFT code's, gave the d states 1 to 9 points more of the valence edge, in one made the lowest empty state another band's, and moved the d states' centre up by up to 0.4 eV and the anion's p down by up to 0.6 in the five where those were compared, while another choice of orbitals often changes a share by 10 to 60% of itself."}, "notes": ["Our DFT code projects the states on free atoms' orbitals, made orthogonal by Löwdin's method, and our own script averages over energy, so counts and shares are approximate.", "A shell's centre is the mean energy of the middle 80% of its filled states, over all its element's atoms, and its marks are the means around their 10% and 90% points. Its count includes its share of the bonds, so a formally empty shell has one too.", "What a shell has below the lowest energy that is counted, as in the 2s bands of N, O and F, is left out, so its count can be short.", "Energies are from the valence-band top, and states are counted down to −12 eV. A shell may have gaps between its marks, so its centre is a mean and needn't be a level. Weight in a distant band can pull a mark far out, and the centre too.", "The U lowers the filled states of the shell that it acts on and raises the empty ones, so these figures depend on its size.", "The shares of the highest filled and the lowest empty state are means over any states that are degenerate with them. Those within 0.3 eV can differ, since a flatter band nearby can outweigh that state.", "The rest of the states lies in shells that aren't named, such as most elements' outer s, or in no orbital, as between the atoms. Most metals' empty p shells aren't projected on, so their neighbours' counts and shares take in part of that weight.", "The remaining notes are on the crystal's structure and ground state.", "In our tests on oxides, the gap in r²SCAN with a U missed measured ones by 0.5 eV on average, and was about as often too wide as too narrow.", "r²SCAN+U can choose the wrong magnetic order, or give one to a crystal that really has none."], "caution": "The crystal's structure or ground state is in some doubt; see the notes after the results.", "structure": {"cell": {"a": 10.05, "b": 5.956, "c": 9.904, "beta": 107.59}, "sites": [["Li", "8f", 0.1857, 0.2499, 0.3109], ["Cr", "4c", 0.25, 0.25, 0], ["V", "4a", 0, 0, 0], ["V", "4b", 0, 0.5, 0], ["V", "4e", 0, 0.7589, 0.25], ["O", "8f", 0.1071, 0.2579, 0.6225], ["O", "8f", 0.1119, 0.2511, 0.1065], ["O", "8f", 0.1174, 0.4767, 0.8841], ["O", "8f", 0.1208, 0.0267, 0.8772]], "relaxed_in": "r²SCAN+U (U = 1 eV on Cr and 1 eV on V)", "starting_structure": "a calculated one from the Materials Project"}, "values": {"filled_shells": {"Cr 3d": {"electrons_per_atom": 4.1, "centre_eV": -2.96, "lower_mark_eV": -6.0, "upper_mark_eV": -1.0}, "V 3d": {"electrons_per_atom": 3.0, "centre_eV": -3.56, "lower_mark_eV": -6.2, "upper_mark_eV": -0.3}, "O 2p": {"electrons_per_atom": 5.0, "centre_eV": -4.35, "lower_mark_eV": -6.1, "upper_mark_eV": -2.5}}, "shares_within_0.3_eV_of_the_valence_band_top_percent": {"V 3d": 76, "O 2p": 22, "Cr 3d": 1, "the rest": 2}, "shares_within_0.3_eV_of_the_conduction_band_bottom_percent": {"V 3d": 75, "O 2p": 21, "Cr 3d": 2, "the rest": 3}, "shares_of_the_highest_filled_state_percent": {"V 3d": 75, "O 2p": 22, "the rest": 3}, "shares_of_the_lowest_empty_state_percent": {"V 3d": 73, "O 2p": 23, "Cr 3d": 2, "the rest": 2}, "other_spins_edge_below_the_valence_band_top_eV": 0.89, "other_spins_edge_above_the_conduction_band_bottom_eV": 0.67, "top_and_bottom_have_opposite_spins": false}, "ground_state": {"method": "r²SCAN+U", "program": "our DFT code", "energy_above_hull_meV_per_atom": 22, "magnetic_order": "ferrimagnetic"}, "notes_on_the_results": {"notes": ["The remaining notes are on the crystal's structure and ground state.", "The electrons with a U may settle in several states, and this is the lowest that a search found in this cell."]}, "run_times": {"this_property": ["Our DFT code, r²SCAN+U single point with density of states (28 atoms, 108 k-points, 726-point k-mesh for the density of states, spin-polarised): 2.8 min on 16 vCPUs (Intel Xeon)."]}}